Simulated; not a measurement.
{"formula": "BaSc2Si3O10", "space_group": "P2_1/m", "property": "elastic stiffness", "method": {"name": "r²SCAN, from the stresses under strains of about 1% with the atoms relaxed, at 0 K", "program": "dft", "known_error": "In our tests of r²SCAN on semiconductors and insulators without moments, the bulk modulus was typically 6% from the measured one (167 crystals), and the shear modulus 4%, mostly too high (57)."}, "notes": ["The constants are the independent ones, in Voigt's notation, with x along a and y in the plane of a and b.", "The first three moduli are a polycrystal's, as Hill's means of Reuss's and Voigt's bounds, and they give the sound speeds and the Debye temperature. The hydrostatic bulk modulus is a single crystal's, in the limit of zero pressure. The minimum conductivity is Cahill's estimate of what vibrations alone would carry in the same solid fully disordered, at high temperature, and isn't the crystal's.", "An elastically stable crystal can still have unstable vibrations.", "The remaining notes are on the crystal's structure and ground state.", "The gap in r²SCAN is typically 20 to 30% too narrow, by our tests."], "structure": {"cell": {"a": 5.281, "b": 11.948, "c": 6.602, "beta": 107.19}, "sites": [["Ba", "2e", 0.2396, 0.25, 0.4758], ["Sc", "4f", 0.1518, 0.6018, 0.1777], ["Si", "2e", 0.427, 0.25, 0.0121], ["Si", "4f", 0.3028, 0.5537, 0.7104], ["O", "2e", 0.1238, 0.25, 0.8614], ["O", "2e", 0.6539, 0.25, 0.8928], ["O", "4f", 0.102, 0.5424, 0.8577], ["O", "4f", 0.1482, 0.6116, 0.4865], ["O", "4f", 0.4566, 0.0608, 0.6989], ["O", "4f", 0.4587, 0.1424, 0.1686]], "relaxed_in": "r²SCAN", "starting_structure": "a measured one from the Crystallography Open Database"}, "values": {"bulk_modulus_GPa": 118, "shear_modulus_GPa": 58.1, "young_modulus_GPa": 150, "poisson_ratio": 0.29, "elastically_stable": true, "elastic_constants_GPa": {"C11": 209, "C12": 77.2, "C13": 87.0, "C22": 173, "C23": 68.4, "C33": 233, "C44": 47.3, "C55": 68.3, "C66": 63.7, "C15": -27.2, "C25": 3.7, "C35": -24.4, "C46": 19.0}, "density_g_per_cm3": 3.93, "hydrostatic_bulk_modulus_GPa": 115, "bulk_modulus_bounds_GPa": [115, 120], "shear_modulus_bounds_GPa": [54.8, 61.4], "universal_anisotropy_index": 0.64, "bulk_over_shear_modulus": 2.02, "young_moduli_along_x_y_z_GPa": [152, 134, 184], "linear_compressibilities_along_x_y_z_per_TPa": [2.68, 3.59, 2.42], "longitudinal_sound_speed_km_per_s": 7.04, "transverse_sound_speed_km_per_s": 3.84, "mean_sound_speed_km_per_s": 4.29, "debye_temperature_K": 551, "minimum_lattice_thermal_conductivity_W_per_m_K": 1.5}, "ground_state": {"method": "r²SCAN", "program": "dft", "energy_above_hull_meV_per_atom": 0, "magnetic_order": "none"}, "run_times": {"this_property": ["r²SCAN relaxation in a fixed cell for the elastic constants, 9 runs (32 atoms, 48 k-points): from 17 s to 32 s (both of those: 6 steps) on 16 vCPUs, summing to 3.8 min."]}}